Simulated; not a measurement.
{"material": "Lu3Cu3Ga8", "space_group": "Immm (71)", "method": "Plane-wave PAW DFT in our DFT code, on a perfect, fully ordered crystal, which may really be disordered, or stable only at another pressure or temperature. The main method, r²SCAN, relaxed it at 0 K within its space group, and searched its primitive cell for a lower electronic or magnetic state. Its Fermi surface is in r²SCAN, PBEsol, LAK (the meta-GGA of Lebeda, Aschebrock and Kümmel), HSE06 and r²SCAN with spin–orbit coupling, all from that structure and any moments, with no further search. Spin–orbit coupling is left out unless it's named. The interpolated bands were cut into sheets at a row of energies, for a thermal mean at 295 K, and Chambers's formula was summed over the electrons' semiclassical orbits on them, without magnetic breakdown. Except in any section on phonons, the scattering isn't calculated. Every state is assumed to have either the same mean free path λ or the same relaxation time, whose size then cancels from the weak-field Hall coefficient. In r²SCAN, PBEsol, LAK, HSE06 and r²SCAN with spin–orbit coupling the sheets are the program's coarser ones, since the run with the usual ones failed. The Hall tensors for assumed scattering in r²SCAN, PBEsol, LAK, HSE06 and r²SCAN with spin–orbit coupling, at 295 K, and any bands' parts of them, come instead from further runs, in which our own code summed the weak-field limit of Chambers's formula over the sheets' triangles, with no orbits. Those sheets were cut at the usual accuracy, though in PBEsol, LAK, HSE06 and r²SCAN with spin–orbit coupling without the program's optional refinement.", "definitions": "The Hall tensor R is that of E = (R B) × J, and is negative for electrons. Its mean is a third of its trace. The Hall density is 1/|eR|, from that mean, and counts the carriers only for a single round pocket. ρλ is the resistivity times an equal path, and its mean is that of the mean conductivity. The Hall mobility is the size of the mean R over the mean resistivity, so in an anisotropic metal it mixes directions. It's left out where the anisotropy is extreme, or puts it above the mobility for every choice of axes. The ballistic conductance is per area of the named plane. x lies along a, y in the plane of a and b, and z at right angles to both.", "tests": "Our tests, as shares of a Hall tensor's largest component (or of 0.5e-10 m³/C, if that is more), for assumed scattering: in the main method, finer meshes and sheets moved about 4,000 metals' tensors at 0 K by a median 0.3%, about one in 100 by over 10%, and the worst by 56%. Our own sum over the triangles stands in for the orbits where the usual sheets failed, where ρλ differs over tenfold between directions, or where the tensors at 0 and 295 K lie very far apart. In PBEsol, VASP with BoltzTraP2 repeated 131 cells of up to 8 atoms within a median 2.5% for equal paths and 5% for equal times, though a tenth were over about 20% off, and the worst 73%. The finer settings moved the mean transverse magnetoresistance at 100 T nm by a median 0.3% of itself and up to 20%, where it's over 0.001%. HSE06's k-mesh is twice as coarse as the others', and neither it nor the phonons' meshes were tested.", "lab_check": "Our Hall coefficients missed their lab check, which was fixed beforehand for equal paths. In 15 nonmagnetic compounds at room temperature, two of them silicides and none an aluminide, the main method's differed from the measured ones by a median 59%, with one sign wrong, and 5 of 14 elements' signs were wrong too. For equal times the compounds' differed by 57%, with no sign wrong. With the phonons' own scattering they differed by 39%, with no sign wrong, in the 14 that gave a value. Most of the measurements are of films or were read off figures, and three doubtful ones were left out. Other studies of three of our worst misses, which we looked for only afterwards, differ from those used by up to tenfold and lie nearer to ours, so these figures may overstate our errors up to twofold.", "doubts": ["Some of these results are doubtful; see the notes after them."], "with_the_phonons'_scattering": "Its phonons weren't calculated, so its stability is unchecked too.", "Hall_coefficient_at_295_K_for_assumed_scattering_1e-10_m3_C": {"r²SCAN": {"equal_mean_free_paths": {"field along a": -2.01, "field along b": -3.46, "field along c": 1.98, "mean": -1.16}, "equal_relaxation_times": {"field along a": -0.234, "field along b": -2.11, "field along c": 9.5, "mean": 2.38}}, "PBEsol": {"equal_mean_free_paths": {"field along a": -1.86, "field along b": -3.46, "field along c": 1.75, "mean": -1.19}, "equal_relaxation_times": {"field along a": -0.667, "field along b": -3.63, "field along c": 7.7, "mean": 1.14}}, "LAK": {"equal_mean_free_paths": {"field along a": -2.25, "field along b": -3.67, "field along c": 2.2, "mean": -1.24}, "equal_relaxation_times": {"field along a": 0.332, "field along b": -0.841, "field along c": 9.71, "mean": 3.07}}, "HSE06": {"equal_mean_free_paths": {"field along a": -2.57, "field along b": -4.58, "field along c": 2.88, "mean": -1.42}, "equal_relaxation_times": {"field along a": 1.7, "field along b": -2.03, "field along c": 10.9, "mean": 3.54}}, "r²SCAN with spin–orbit coupling": {"equal_mean_free_paths": {"field along a": -1.91, "field along b": -3.38, "field along c": 1.92, "mean": -1.12}, "equal_relaxation_times": {"field along a": -0.018, "field along b": -2.13, "field along c": 8.77, "mean": 2.21}}}, "its_mean_for_equal_paths": {"sign": "All 5 methods with a value have it negative, though they share that assumption.", "range_across_methods_1e-10_m3_C": 0.3, "as_percent_of_their_mean_size": 24.0, "equal_times_give_the_opposite_sign_in": ["r²SCAN", "PBEsol", "LAK", "HSE06", "r²SCAN with spin–orbit coupling"]}, "by_band_in_r²SCAN_for_equal_paths": {"about": "The bands near the Fermi level, upwards in energy, but for those with next to no part. Two that a screw axis sticks together on a face of the zone count as one.", "bands": [{"percent_of_the_conductivity": 4.3, "part_of_the_mean_Hall_coefficient_1e-10_m3_C": 2.98}, {"percent_of_the_conductivity": 39.7, "part_of_the_mean_Hall_coefficient_1e-10_m3_C": 2.79}, {"percent_of_the_conductivity": 47.9, "part_of_the_mean_Hall_coefficient_1e-10_m3_C": -5.18}, {"percent_of_the_conductivity": 8.0, "part_of_the_mean_Hall_coefficient_1e-10_m3_C": -1.75}]}, "magnetoresistance": {"about": "The rise of the resistivity in a field, in % and to no finer than 0.001, for equal paths. It depends only on the field times the path. A mean is over fields and currents along x, y and z. These values have no lab check.", "transverse_mean": {"r²SCAN": {"100 T nm": 3.9, "1000 T nm": 75.0}, "PBEsol": {"100 T nm": 3.8, "1000 T nm": 77.0}, "LAK": {"100 T nm": 3.7, "1000 T nm": 71.0}, "HSE06": {"100 T nm": 4.0, "1000 T nm": 77.0}, "r²SCAN with spin–orbit coupling": {"100 T nm": 3.7, "1000 T nm": 74.0}}, "longitudinal_mean": {"r²SCAN": {"100 T nm": 1.6, "1000 T nm": 25.0}, "PBEsol": {"100 T nm": 1.5, "1000 T nm": 25.0}, "LAK": {"100 T nm": 1.5, "1000 T nm": 23.0}, "HSE06": {"100 T nm": 1.7, "1000 T nm": 27.0}, "r²SCAN with spin–orbit coupling": {"100 T nm": 1.5, "1000 T nm": 25.0}}, "in_r²SCAN_at_100_T_nm": {"field along x": {"current along x": 1.3, "current along y": 2.3, "current along z": 3.4}, "field along y": {"current along x": 4.3, "current along y": 1.4, "current along z": 3.8}, "field along z": {"current along x": 4.4, "current along y": 4.9, "current along z": 2.1}}}, "Fermi_surface": {"r²SCAN": {"rho_lambda_1e-16_ohm_m2": {"along a": 23.3, "along b": 21.1, "along c": 33.4, "mean": 25.0}, "mean_speed_1e5_m_s": 5.36, "ballistic_conductance_1e15_S_m2": {"(001)": 0.233, "(100)": 0.317, "(010)": 0.324, "(110)": 0.315, "(101)": 0.31, "(011)": 0.316, "(111)": 0.31}}, "PBEsol": {"rho_lambda_1e-16_ohm_m2": {"along a": 22.4, "along b": 20.0, "along c": 32.1, "mean": 23.8}, "mean_speed_1e5_m_s": 5.1, "ballistic_conductance_1e15_S_m2": {"(001)": 0.245, "(100)": 0.332, "(010)": 0.34, "(110)": 0.329, "(101)": 0.325, "(011)": 0.333, "(111)": 0.324}}, "LAK": {"rho_lambda_1e-16_ohm_m2": {"along a": 24.4, "along b": 21.6, "along c": 32.8, "mean": 25.5}, "mean_speed_1e5_m_s": 5.33, "ballistic_conductance_1e15_S_m2": {"(001)": 0.237, "(100)": 0.305, "(010)": 0.319, "(110)": 0.305, "(101)": 0.299, "(011)": 0.31, "(111)": 0.301}}, "HSE06": {"rho_lambda_1e-16_ohm_m2": {"along a": 24.8, "along b": 23.1, "along c": 33.5, "mean": 26.4}, "mean_speed_1e5_m_s": 5.97, "ballistic_conductance_1e15_S_m2": {"(001)": 0.23, "(100)": 0.3, "(010)": 0.3, "(110)": 0.296, "(101)": 0.294, "(011)": 0.297, "(111)": 0.292}}, "r²SCAN with spin–orbit coupling": {"rho_lambda_1e-16_ohm_m2": {"along a": 23.5, "along b": 21.2, "along c": 33.6, "mean": 25.1}, "mean_speed_1e5_m_s": 5.31, "ballistic_conductance_1e15_S_m2": {"(001)": 0.232, "(100)": 0.315, "(010)": 0.322, "(110)": 0.313, "(101)": 0.308, "(011)": 0.314, "(111)": 0.308}}}, "at_0_K": {"Hall_coefficient_1e-10_m3_C": {"r²SCAN": {"equal_mean_free_paths": {"field along a": -2.83, "field along b": -4.0, "field along c": 1.27, "mean": -1.85}, "equal_relaxation_times": {"field along a": -1.07, "field along b": -2.67, "field along c": 9.53, "mean": 1.93}}}, "largest_change_of_a_component_with_finer_meshes_and_sheets_in_r²SCAN": {"equal_mean_free_paths": {"1e-10_m3_C": 0.006, "percent_of_the_largest_component": 0.2}, "equal_relaxation_times": {"1e-10_m3_C": 0.017, "percent_of_the_largest_component": 0.2}}}, "copper_calculated_likewise": {"Hall_coefficient_at_295_K_1e-10_m3_C": {"with_the_phonons'_scattering": {"r²SCAN": -0.399, "PBEsol": -0.389, "RPBE": -0.477}, "equal_mean_free_paths": {"r²SCAN": -0.357, "PBEsol": -0.358, "LAK": -0.35, "HSE06": -0.375}, "equal_relaxation_times": {"r²SCAN": -0.452, "PBEsol": -0.453, "LAK": -0.444, "HSE06": -0.472}}, "transverse_magnetoresistance_at_100_T_nm_percent": {"r²SCAN": 0.027, "PBEsol": 0.027, "LAK": 0.027, "HSE06": 0.028}}, "structure_in_r²SCAN": {"conventional_cell": {"lengths_A": [4.1476, 9.3308, 12.054], "angles_deg": [90.0, 90.0, 90.0]}, "primitive_vectors_A": [[-2.0738, 4.6654, 6.027], [2.0738, -4.6654, 6.027], [2.0738, 4.6654, -6.027]], "fractional_sites": [["Lu", 0.0, 0.0, 0.0], ["Lu", 0.3031, 0.3031, 0.0], ["Lu", 0.6969, 0.6969, 0.0], ["Cu", 0.5, 0.0, 0.5], ["Cu", 0.6866, 0.5, 0.1866], ["Cu", 0.3134, 0.5, 0.8134], ["Ga", 0.4202, 0.13, 0.2902], ["Ga", 0.8398, 0.13, 0.7098], ["Ga", 0.1602, 0.87, 0.2902], ["Ga", 0.5798, 0.87, 0.7098], ["Ga", 0.7117, 0.346, 0.3657], ["Ga", 0.9803, 0.346, 0.6343], ["Ga", 0.0197, 0.654, 0.3657], ["Ga", 0.2883, 0.654, 0.6343]]}, "notes_on_the_results": {"doubts": ["The mean Hall coefficient's sign depends on the scattering: r²SCAN's for equal paths is the opposite of that for equal times, and so may be wrong.", "In r²SCAN its bands' parts of the mean Hall coefficient for equal paths nearly cancel, so unequal scattering could change even its sign."]}, "run_times": ["relaxation of the crystal in our DFT code, with no result as it ran out of memory: 156 s on 32 vCPUs (AMD EPYC).", "relaxation of the crystal in our DFT code, with no result as it ran out of memory: 2,371 s on 60 vCPUs (Intel Xeon).", "r²SCAN relaxation of the crystal, with a search for lower electronic states, in our DFT code (14 atoms): 180 s on 32 vCPUs (AMD EPYC).", "r²SCAN Fermi sheets at 295 K, with their orbits in a magnetic field, in our DFT code, in which at least one calculation stopped for want of memory: 259 s on 16 vCPUs (AMD EPYC).", "r²SCAN Fermi sheets at 295 K, with their orbits in a magnetic field, in our DFT code (14 atoms): 203 s on 16 vCPUs (Intel Xeon).", "r²SCAN Fermi sheets at 0 K, with their orbits in a magnetic field, in our DFT code, 2 runs (14 atoms): 77 to 386 s each on 16 vCPUs (AMD EPYC, Intel Xeon).", "PBEsol Fermi sheets at 295 K, with their orbits in a magnetic field, in our DFT code, in which at least one calculation stopped for want of memory: 197 s on 16 vCPUs (AMD EPYC).", "PBEsol Fermi sheets at 295 K, with their orbits in a magnetic field, in our DFT code (14 atoms): 132 s on 16 vCPUs (Intel Xeon).", "LAK Fermi sheets at 295 K, with their orbits in a magnetic field, in our DFT code, in which at least one calculation stopped for want of memory: 385 s on 16 vCPUs (Intel Xeon).", "LAK Fermi sheets at 295 K, with their orbits in a magnetic field, in our DFT code (14 atoms): 177 s on 16 vCPUs (Intel Xeon).", "HSE06 Fermi sheets at 295 K, with their orbits in a magnetic field, in our DFT code, in which at least one calculation stopped for want of memory: 2,217 s on 16 vCPUs (Intel Xeon).", "HSE06 Fermi sheets at 295 K, with their orbits in a magnetic field, in our DFT code (14 atoms): 193 s on 16 vCPUs (AMD EPYC).", "r²SCAN with spin–orbit coupling Fermi sheets at 295 K, with their orbits in a magnetic field, in our DFT code, in which at least one calculation stopped for want of memory, 2 runs: 464 to 559 s each on 16 vCPUs (Intel Xeon).", "r²SCAN with spin–orbit coupling Fermi sheets at 295 K, with their orbits in a magnetic field, in our DFT code (14 atoms): 353 s on 32 vCPUs (AMD EPYC 9755).", "r²SCAN Fermi sheets at 295 K, for the sum over their triangles, in our DFT code (14 atoms): 491 s on 16 vCPUs (AMD EPYC).", "PBEsol Fermi sheets at 295 K, for the sum over their triangles, in our DFT code (14 atoms): 168 s on 16 vCPUs (Intel Xeon).", "LAK Fermi sheets at 295 K, for the sum over their triangles, in our DFT code (14 atoms): 151 s on 16 vCPUs (AMD EPYC).", "HSE06 Fermi sheets at 295 K, for the sum over their triangles, in our DFT code (14 atoms): 459 s on 16 vCPUs (AMD EPYC).", "r²SCAN with spin–orbit coupling Fermi sheets at 295 K, for the sum over their triangles, in our DFT code, in which at least one calculation stopped for want of memory: 841 s on 16 vCPUs (Intel Xeon).", "r²SCAN with spin–orbit coupling Fermi sheets at 295 K, for the sum over their triangles, in our DFT code (14 atoms): 320 s on 32 vCPUs (AMD EPYC)."]}